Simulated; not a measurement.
{"formula": "YTe3", "space_group": "Cmcm", "property": "the elastic constants, and the bulk, shear and Young's moduli, in a hybrid", "method": {"name": "small strains in a hybrid, starting from the crystal as relaxed in B3LYP", "program": "dft", "run_in": "B3LYP", "as_run": ["The DFT code strained the relaxed crystal in B3LYP. Its stresses are corrected for a coarse k-mesh by runs of r²SCAN. r²SCAN has next to no gap there, so a second coarse mesh checks that correction. With unscreened exchange a metal's shear constants may be further off."], "by_quantity": ["elastic constant C₁₁, elastic constant C₁₂, elastic constant C₁₃, elastic constant C₃₃, elastic constant C₄₄, elastic constant C₆₆: B3LYP; from a calculation that gave no moduli"], "in_general": "The crystal is strained slightly along each independent direction, in the hybrid that relaxed it and its own magnetic order. Each cell's atoms are relaxed on a coarse k-mesh, and r²SCAN's change of stress on a fine one corrects for that, except in a magnetic or correlated insulator, or where a strain nearly closes r²SCAN's gap. The moduli are Hill's means at 0 K. The DFT code relaxes the crystal and each strained cell's atoms, and gives the stresses. Our own scripts combine them and fit the constants.", "caveats": ["Those differ slightly, which adds to the error of any difference between the runs, and can by itself fail a check."]}, "caution": "Some of these results are doubtful; see the notes after them.", "values": {"bulk_modulus_in_GPa": null, "shear_modulus_in_GPa": null, "Young's_modulus_in_GPa": null}, "structure": {"cell": {"a": 4.42, "b": 33.73, "c": 4.389}, "sites": [["Y", "4c", 0, 0.1884, 0.25], ["Te", "4c", 0, 0.2842, 0.25], ["Te", "4c", 0, 0.6134, 0.25], ["Te", "4c", 0, 0.8871, 0.25]], "relaxed_in": "B3LYP", "starting_structure": "a calculated one from the Materials Project"}, "notes_on_the_results": {"notes": ["The DFT code strained the relaxed crystal in B3LYP. Its stresses are corrected for a coarse k-mesh by runs of r²SCAN. r²SCAN has next to no gap there, so a second coarse mesh checks that correction. With unscreened exchange a metal's shear constants may be further off.", "Elastic constants in GPa (atoms relaxed under strains of about 2%, x along a and y in the plane of a and b): C₁₁ = 73.4, C₁₂ = −0.9, C₁₃ = 41.7, C₂₂ = 0.9, C₂₃ = −0.6, C₃₃ = 66.3, C₄₄ = 0.3, C₅₅ = 28.3, C₆₆ = 0.2.", "Hill's mean would give a bulk modulus of 12.7 GPa and a shear modulus of 6.5 GPa. Those may be far off, and don't count as results, since the strain ε₆ costs too little to tell whether the crystal is mechanically stable.", "A strain moves atoms by up to 0.15 Å, so a constant may depend on the strain's size.", "With 60 k-points on the coarse mesh in place of 30, it isn't clearly stable either."], "on_the_method": {"caveats": ["With 60 k-points on the coarse mesh in place of 30, it isn't clearly stable either.", "Its layers, chains or molecules are all but unbound in this functional, so its volume probably depends on where the relaxation stopped."]}}, "run_times": {"this_calculation": ["r²SCAN relaxation in a fixed cell for the elastic constants, 7 runs (8 atoms, 3,600 k-points): from 3.7 min (4 steps) to 12 min (5 steps) on 16 vCPUs, summing to 51 min.", "B3LYP relaxation in a fixed cell for the elastic constants, 6 runs (8 atoms, 30 k-points): from 4.0 min to 7.7 min (both of those: 5 steps) on 16 vCPUs, summing to 34 min.", "r²SCAN single point for the elastic constants, 12 runs (8 atoms): from 10 s (30 k-points) to 17 s (60 k-points) on 4 vCPUs (Intel Xeon), summing to 2.9 min.", "r²SCAN single point for the elastic constants, 6 runs (8 atoms, 3,600 k-points): 71 s to 2.7 min each on 16 vCPUs, summing to 11 min.", "B3LYP single point for the elastic constants, 6 runs (8 atoms, 60 k-points): 2.2 to 4.0 min each on 16 vCPUs, summing to 20 min.", "Together these used 31 vCPU-hours."]}}